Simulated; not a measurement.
{"title": "On fluorinated α-Al₂O₃(0001), with 15.3 F per nm², one Al atom takes 2 I in exchange for the surface's halide", "sort": "ligand exchange", "process": "A model of a step in thermal atomic layer etching. Materials and reagents are varied systematically, so this pair needn't be a known or workable etch.", "surface": "fluorinated α-Al₂O₃(0001), with 15.3 F per nm². The reacting atom is one of the top Al atoms, chosen for its bonds to F. It starts with 3 O and 3 F as neighbours, of which no F is terminal.", "notation": "Each energy is that of its equation's right side less the left, so it's negative where energy is released. What isn't in square brackets is a gas.", "series": [{"series": "On fluorides and fluorinated surfaces, a metal atom takes 2 I in exchange for the surface's halide", "what_changes": "the surface", "here": "fluorinated α-Al₂O₃(0001), with 15.3 F per nm²"}, {"series": "On surfaces of Al₂O₃ that end in a halide, a metal atom takes 2 I in exchange for the surface's halide", "what_changes": "the face or the site", "here": "fluorinated α-Al₂O₃(0001), with 15.3 F per nm²"}, {"series": "On fluorinated α-Al₂O₃(0001), with 15.3 F per nm², one Al atom takes 2 of an anionic ligand in exchange for the surface's halide", "what_changes": "the ligand", "here": "I"}, {"series": "On fluorinated α-Al₂O₃(0001), with 15.3 F per nm², one Al atom takes one I after another", "what_changes": "their number", "here": 2}], "method": {"slab": "The slab was cut from the bulk crystal, with 4 Al–O₃–Al layers, of which the lowest is held. Each outer Al and its three O were replaced by three F. Its back has the same ending, which is held too. For this record DFT relaxed all but the 28 held atoms of the slab's 126 (Al₄₂O₄₂F₄₂), in a periodic cell of 12.58 by 12.58 Å at 120° (1.37 nm²) that is 25 Å high.", "dft": "Plane-wave PAW DFT in our DFT code, with a cutoff of 570 eV (around which the plane waves fade out), the Γ point alone, Gaussian smearing of 0.02 eV and a dipole correction. Each gas is one molecule in a box, at the same cutoff. Structures were converged on r²SCAN+rVV10's own forces, to 0.03 eV/Å unless a doubt says otherwise, by our optimiser, in which a learned potential only chooses the next point. Each energy is then a single point with a search for lower electronic states, magnetic ones included. The values in HSE06-D3(BJ), rev-vdW-DF2, RPBE and ωB97M-V are such single points on r²SCAN+rVV10's structures, and not those methods' own minima or saddles. RPBE has no dispersion term, so can put a state that dispersion binds, as it does a large adsorbed molecule, far too high.", "search": "Each changed surface was searched with the potential PET-MAD-S 1.6, learned from r²SCAN without spin, with D3(BJ) added, in 144 to 480 relaxations from random starts, short hot dynamics, ligands placed anew and hops of anions. Only forms in which every ligand is whole and bonded to the reacting atom, and no other metal atom has moved by over 1.6 Å, were counted. Those counts include a deeper search, from new starts and with more moves of anions, for the surface with 2 I on its Al atom and 2 F fewer and the surface without its Al atom and 3 F. The vacancy was also searched without the limit on moves, which gained 0.1 eV at most. More starts were then made from these states' forms and their relatives' (with other ligands, or more or fewer, on this slab or a like one), and most were first relaxed and ranked with a second learned potential. Such a start led DFT to the given form of [the surface with 2 I on its Al atom and 2 F fewer]. This record's counts and times leave out that ranking, and the starts that weren't kept. Molecules' shapes and spins were searched with the learned potential OrbMol-v2. DFT relaxed the lowest one or few of each, and its own lowest is given. A lower form may exist."}, "known_errors": ["This sort missed our check against the temperatures at which chlorosilanes and TiCl₄ begin to etch fluoride powders, which tests only an order. Over 17 cases, the energy of an atom's whole removal from one flat face in r²SCAN+rVV10 put 28 of 38 like pairs (74%) in the measured order, where the mark was 75% and chance gives 50%. Those cases rest on seven slabs, and no other ligand or sort of surface was tested.", "A search with twice the effort and another seed led DFT to a form of one of the changed surfaces over 0.1 eV lower in 11 of 46 repeated cases (by up to 1.33 eV). Those repeats were made without any deeper search. On halides, slabs with 1.5 to 2.1 times the atoms changed 12 cases' energies by 0.076 eV on average (2.1% of their mean size), and by at most 0.22. VASP, on the same structures and where it found the same total moments, changed 26 cases' energies by 0.035 eV on average (1.3% of their mean size), and by at most 0.18. A finer k-mesh changed 24 cases' energies by 0.007 eV on average (0.2% of their mean size), and by at most 0.08.", "With two or more ligands on the atom, one search alone can miss a far lower form. ", "Molecules and crystals passed our check of the changes between like cases, against measured or tabulated enthalpies, which include the vibrations that these energies lack. r²SCAN+rVV10's mean errors, with their shares of the enthalpies' mean size, were 0.17 eV (5%) for 19 sublimations of halides, 0.10 eV (9%) for 13 gaseous dimers and adducts, 0.31 eV (33%) for 9 gas reactions that each exchange two to four F for Cl (half of it from InF₃ alone) and 0.33 eV (35%) for 4 reactions that form gaseous acetylacetonates. In the first two groups its values mostly lie above the enthalpies. On r²SCAN+rVV10's structures the four shares were 4, 8, 50 and 52% in HSE06-D3(BJ); 11, 10, 39 and 46% in rev-vdW-DF2; 43, 42, 41 and 53% in RPBE; 4, 5, 35 and 24% in ωB97M-V.", "Energies are electronic ones, extrapolated to no smearing, with no zero-point, thermal or entropy terms and no spin–orbit coupling. They hold for this slab and coverage, and the slab's size wasn't varied for this case.", "These are differences between minima. No barrier was calculated, nor any decomposition of the ligands, and each gas is the one written molecule, though some would condense or form larger ones."], "doubts": ["Its metal atoms are sixfold, under a closed layer of bridging F, so it's probably far less reactive than a rough fluorinated surface."], "values": [{"quantity": "energy to take up the last ligand from its acid", "definition": "[the surface with 1 I on its Al atom and 1 F fewer] + HI → [the surface with 2 I on its Al atom and 2 F fewer] + HF", "eV": {"r²SCAN+rVV10": 1.55, "HSE06-D3(BJ)": 1.38, "rev-vdW-DF2": 1.24, "RPBE": 0.64, "ωB97M-V": 1.48}, "agreement": "The 4 methods with dispersion agree on the sign, and span 0.31 eV, or 20% of r²SCAN+rVV10's value. RPBE, without dispersion, has the same sign as r²SCAN+rVV10."}, {"quantity": "energy for the atom to leave with its ligands", "definition": "[the surface with 2 I on its Al atom and 2 F fewer] → [the surface without its Al atom and 3 F] + AlFI₂", "eV": {"r²SCAN+rVV10": 2.03, "HSE06-D3(BJ)": 2.08, "rev-vdW-DF2": 1.6, "RPBE": 0.27, "ωB97M-V": 2.06}, "agreement": "The 4 methods with dispersion agree on the sign, and span 0.48 eV, or 24% of r²SCAN+rVV10's value. RPBE, without dispersion, has the same sign as r²SCAN+rVV10."}, {"quantity": "energy for the atom to leave as its plain halide", "definition": "[the starting surface] → [the surface without its Al atom and 3 F] + AlF₃", "eV": {"r²SCAN+rVV10": 4.86, "HSE06-D3(BJ)": 4.6, "rev-vdW-DF2": 4.01, "RPBE": 2.45, "ωB97M-V": 4.67}, "agreement": "The 4 methods with dispersion agree on the sign, and span 0.85 eV, or 17% of r²SCAN+rVV10's value. RPBE, without dispersion, has the same sign as r²SCAN+rVV10."}, {"quantity": "energy of the whole removal from this site", "definition": "[the starting surface] + 2 HI → [the surface without its Al atom and 3 F] + AlFI₂ + 2 HF", "eV": {"r²SCAN+rVV10": 5.5, "HSE06-D3(BJ)": 5.01, "rev-vdW-DF2": 4.69, "RPBE": 3.0, "ωB97M-V": 5.32}, "agreement": "The 4 methods with dispersion agree on the sign, and span 0.81 eV, or 15% of r²SCAN+rVV10's value. RPBE, without dispersion, has the same sign as r²SCAN+rVV10."}, {"quantity": "dimerisation energy of the product", "definition": "2 AlFI₂ → (AlFI₂)₂", "eV": {"r²SCAN+rVV10": -1.94, "HSE06-D3(BJ)": -1.87, "rev-vdW-DF2": -1.64, "RPBE": -1.23, "ωB97M-V": -1.88}, "agreement": "The 4 methods with dispersion agree on the sign, and span 0.30 eV, or 15% of r²SCAN+rVV10's value. RPBE, without dispersion, has the same sign as r²SCAN+rVV10."}, {"quantity": "energy to take up the last ligand from another reagent", "definition": "[the surface with 1 I on its Al atom and 1 F fewer] + SiI₄ → [the surface with 2 I on its Al atom and 2 F fewer] + SiFI₃", "eV": {"r²SCAN+rVV10": 0.98, "HSE06-D3(BJ)": 1.01, "rev-vdW-DF2": 0.74, "RPBE": 0.16, "ωB97M-V": 0.91}, "agreement": "The 4 methods with dispersion agree on the sign, and span 0.27 eV, or 28% of r²SCAN+rVV10's value. RPBE, without dispersion, has the same sign as r²SCAN+rVV10."}, {"quantity": "energy of the whole removal from this site by that reagent", "definition": "[the starting surface] + 2 SiI₄ → [the surface without its Al atom and 3 F] + AlFI₂ + 2 SiFI₃", "eV": {"r²SCAN+rVV10": 4.36, "HSE06-D3(BJ)": 4.26, "rev-vdW-DF2": 3.69, "RPBE": 2.04, "ωB97M-V": 4.17}, "agreement": "The 4 methods with dispersion agree on the sign, and span 0.67 eV, or 15% of r²SCAN+rVV10's value. RPBE, without dispersion, has the same sign as r²SCAN+rVV10."}], "notes": ["With 2 I, 1 of the surface's own O has changed site. That state's energy includes this, on which the methods can differ much.", "With 2 I, the Al atom has moved 2.8 Å from its site, and is already partly removed."], "states": {"about": "All of these are r²SCAN+rVV10's, unless a key names another method. An atom's number is its place in the cell, and a bonded neighbour is any atom within about 1.3 times the sum of the covalent radii. A slab's gap and edges are those of the whole thin slab at its k-points, surface states and underside included, so they aren't the material's own. Where a molecule has no bound empty level, its LUMO is a state of its box. The dipole is the whole cell's, and is positive where its positive end is on top. Numbers differ from state to state. Positions are those of the reacting atom, its ligands and their bonded neighbours, or of the atoms around a vacancy, with the vacuum along +z.", "each": [{"state": "the starting surface", "formula": "Al₄₂O₄₂F₄₂", "bonded_neighbours_Å": {"Al104": "F113 1.76, F116 1.76, F120 1.76, O79 1.92, O74 1.92, O73 1.92"}, "bonds_that_tie_it_to_the_surface_Å": {"Al104": [1.76, 1.76, 1.76, 1.92, 1.92, 1.92]}, "bader_charges_e": {"Al104": 2.62}, "gap_eV": {"r²SCAN+rVV10": 7.71, "HSE06-D3(BJ)": 8.7}, "band_edges_from_the_vacuum_eV": {"r²SCAN+rVV10": {"highest_filled": -9.32, "lowest_empty": -1.61}, "HSE06-D3(BJ)": {"highest_filled": -10.19, "lowest_empty": -1.5}}, "dipole_e_Å": -0.04, "positions_Å": "O73 1.11 0.96 10.24; O74 0.28 -1.44 10.24; O79 -1.39 0.48 10.24; Al104 0.00 0.00 11.48; F113 1.52 -0.31 12.31; F116 -1.03 -1.15 12.31; F120 -0.49 1.47 12.31"}, {"state": "the surface with 1 I on its Al atom and 1 F fewer", "formula": "Al₄₂O₄₂IF₄₁", "bonded_neighbours_Å": {"Al104": "F119 1.77, F115 1.78, O74 1.94, O79 1.95, O73 1.95, I126 2.59"}, "bonds_that_tie_it_to_the_surface_Å": {"Al104": [1.77, 1.78, 1.94, 1.95, 1.95]}, "ligands'_bonds_to_metal_atoms_Å": ["I: I126–Al95 2.92, I126–Al104 2.59"], "rise_from_its_starting_place_Å": 0.09, "bader_charges_e": {"Al104": 2.57, "I126": -0.69}, "gap_eV": {"r²SCAN+rVV10": 5.24, "HSE06-D3(BJ)": 5.86}, "dipole_e_Å": -0.1}, {"state": "the surface with 2 I on its Al atom and 2 F fewer", "formula": "Al₄₂O₄₂I₂F₄₀", "other_starts_relaxed_by_dft_lie_higher_by_eV": [0.44, 0.56, 0.78], "bonded_neighbours_Å": {"Al104": "O74 1.77, F113 1.77, I125 2.46, I126 2.51"}, "bonds_that_tie_it_to_the_surface_Å": {"Al104": [1.77, 1.77]}, "ligands'_bonds_to_metal_atoms_Å": ["I: I125–Al104 2.46", "I: I126–Al104 2.51"], "rise_from_its_starting_place_Å": 1.97, "bader_charges_e": {"Al104": 2.44, "I125": -0.74, "I126": -0.71, "sum over the ligands": -1.45}, "gap_eV": {"r²SCAN+rVV10": 4.85, "HSE06-D3(BJ)": 5.44}, "band_edges_from_the_vacuum_eV": {"r²SCAN+rVV10": {"highest_filled": -7.0, "lowest_empty": -2.14}, "HSE06-D3(BJ)": {"highest_filled": -7.43, "lowest_empty": -2.0}}, "dipole_e_Å": -0.18, "positions_Å": "O74 0.42 -3.02 12.31; Al104 0.93 -1.77 13.45; F113 1.61 -0.56 12.35; I125 2.32 -2.36 15.40; I126 -1.23 -0.60 13.94"}, {"state": "HI", "formula": "HI", "bonded_neighbours_Å": {"H1": "I2 1.61"}, "bader_charges_e": {"H1": -0.06, "I2": 0.06}}, {"state": "HF", "formula": "HF", "bonded_neighbours_Å": {"H1": "F2 0.92"}, "bader_charges_e": {"H1": 0.72, "F2": -0.72}}, {"state": "the surface without its Al atom and 3 F", "formula": "Al₄₁O₄₂F₃₉", "bonded_neighbours_Å": {"O74": "Al96 1.75, Al70 1.79, Al62 1.88", "O79": "Al92 1.75, Al69 1.79, Al62 1.88", "O73": "Al95 1.75, Al67 1.79, Al62 1.88", "Al96": "O74 1.75, O78 1.82, O83 1.86, F112 1.85, F118 1.86", "Al92": "O79 1.75, O76 1.82, O82 1.86, F106 1.85, F116 1.86", "Al95": "O73 1.75, O81 1.82, O88 1.86, F115 1.85, F111 1.86", "F116": "Al103 1.78, Al92 1.86", "F111": "Al99 1.78, Al95 1.86"}, "gap_eV": {"r²SCAN+rVV10": 6.72, "HSE06-D3(BJ)": 7.78}, "dipole_e_Å": 0.28, "positions_Å": "O73 7.45 11.89 10.23; O74 6.58 9.39 10.23; O79 4.84 11.39 10.23; Al92 4.46 12.93 10.98; Al95 8.96 11.46 10.98; Al96 5.44 8.29 10.98; F111 8.82 12.80 12.26; F116 3.37 12.13 12.26"}, {"state": "AlFI₂", "formula": "AlI₂F", "bonded_neighbours_Å": {"Al1": "F2 1.64, I4 2.44, I3 2.44"}, "bader_charges_e": {"Al1": 2.34, "F2": -0.88, "I3": -0.73, "I4": -0.73}, "homo_lumo_gap_eV": {"r²SCAN+rVV10": 5.0, "HSE06-D3(BJ)": 5.48}, "positions_Å": "Al1 8.34 8.23 7.78; F2 9.07 8.56 6.36; I3 6.93 6.25 7.93; I4 8.72 9.75 9.65"}, {"state": "AlF₃", "formula": "AlF₃", "bonded_neighbours_Å": {"Al1": "F4 1.63, F3 1.63, F2 1.63"}, "bader_charges_e": {"Al1": 2.6, "F4": -0.87}}, {"state": "(AlFI₂)₂", "formula": "Al₂I₄F₂", "bonded_neighbours_Å": {"Al1": "F6 1.81, F2 1.81, I3 2.45, I4 2.45", "Al5": "F2 1.81, F6 1.81, I8 2.45, I7 2.45"}, "bader_charges_e": {"Al1": 2.4, "Al5": 2.4, "F6": -0.93, "I8": -0.74}}, {"state": "SiI₄", "formula": "SiI₄", "bonded_neighbours_Å": {"Si1": "I5 2.44, I3 2.44, I2 2.44, I4 2.44"}, "bader_charges_e": {"Si1": 2.04, "I5": -0.51}}, {"state": "SiFI₃", "formula": "SiI₃F", "bonded_neighbours_Å": {"Si1": "F2 1.58, I5 2.42, I3 2.42, I4 2.42"}, "bader_charges_e": {"Si1": 2.5, "F2": -0.87, "I5": -0.54}}]}, "run_times": ["r²SCAN+rVV10 relaxation in our DFT code, with the learned potential PET-MAD choosing the steps, 8 runs (122 to 126 atoms): 31 to 92 s each on 16 vCPUs (AMD EPYC, AMD EPYC 9755, Intel Xeon).", "r²SCAN+rVV10 single point in our DFT code, with a search for lower electronic states, 8 runs (122 to 126 atoms): 44 to 152 s each on 16 vCPUs (AMD EPYC, AMD EPYC 9755, Intel Xeon).", "search for low forms with the learned potential PET-MAD and D3(BJ), 7 runs (122 to 126 atoms): 956 to 4,270 s each on 16 vCPUs (AMD EPYC, Intel Xeon).", "search for low forms with the learned potential PET-MAD and D3(BJ) (126 atoms): 1,660 s on 32 vCPUs (Intel Xeon).", "rev-vdW-DF2 single point in our DFT code, with a search for lower electronic states, 5 runs (122 to 126 atoms): 33 to 85 s each on 16 vCPUs (AMD EPYC, AMD EPYC 9755, Intel Xeon).", "RPBE single point in our DFT code, with a search for lower electronic states, 5 runs (122 to 126 atoms): 27 to 57 s each on 16 vCPUs (AMD EPYC, AMD EPYC 9755, Intel Xeon).", "HSE06-D3(BJ) single point in our DFT code, with a search for lower electronic states, 3 runs (122 to 126 atoms): 11 to 13 s each on one H200.", "ωB97M-V single point in our DFT code, with a search for lower electronic states, 3 runs (122 to 126 atoms): 25 to 26 s each on one H200.", "HSE06-D3(BJ) single point in our DFT code, with a search for lower electronic states (126 atoms): 341 s on 16 vCPUs (Intel Xeon).", "ωB97M-V single point in our DFT code, with a search for lower electronic states (126 atoms): 638 s on 16 vCPUs (AMD EPYC).", "HSE06-D3(BJ) single point in our DFT code, with a search for lower electronic states (126 atoms): 17 s on one H100.", "ωB97M-V single point in our DFT code, with a search for lower electronic states (126 atoms): 24 s on one H100.", "search for a molecule's low forms with the learned potential OrbMol-v2, 7 runs (2 to 7 atoms): 9 to 21 s each on 8 vCPUs (AMD EPYC, Intel Xeon).", "r²SCAN+rVV10 relaxation of a molecule in our DFT code, with the learned potential OrbMol-v2 choosing the steps, 7 runs (2 to 8 atoms): 12 to 24 s each on 16 vCPUs (AMD EPYC).", "r²SCAN+rVV10 single point of a molecule in our DFT code, with a search for lower electronic states, 6 runs (2 to 5 atoms): 29 to 56 s each on 8 vCPUs (AMD EPYC).", "rev-vdW-DF2 single point of a molecule in our DFT code, with a search for lower electronic states, 6 runs (2 to 5 atoms): 18 to 45 s each on 8 vCPUs (AMD EPYC, Intel Xeon).", "RPBE single point of a molecule in our DFT code, with a search for lower electronic states, 6 runs (2 to 5 atoms): 9 to 13 s each on 8 vCPUs (AMD EPYC).", "HSE06-D3(BJ) single point of a molecule in our DFT code, with a search for lower electronic states, 4 runs (2 to 4 atoms): 19 to 28 s each on 8 vCPUs (AMD EPYC).", "ωB97M-V single point of a molecule in our DFT code, with a search for lower electronic states, 4 runs (2 to 4 atoms): 63 to 90 s each on 8 vCPUs (AMD EPYC).", "r²SCAN+rVV10 single point of a molecule in our DFT code, with a search for lower electronic states (8 atoms): 26 s on 16 vCPUs (AMD EPYC).", "rev-vdW-DF2 single point of a molecule in our DFT code, with a search for lower electronic states (8 atoms): 25 s on 16 vCPUs (AMD EPYC).", "RPBE single point of a molecule in our DFT code, with a search for lower electronic states (8 atoms): 11 s on 16 vCPUs (AMD EPYC).", "HSE06-D3(BJ) single point of a molecule in our DFT code, with a search for lower electronic states, 3 runs (5 to 8 atoms): 11 to 17 s each on one H200.", "ωB97M-V single point of a molecule in our DFT code, with a search for lower electronic states, 3 runs (5 to 8 atoms): 18 to 24 s each on one H200."]}